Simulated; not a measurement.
{"material": "Al0.75Sc0.25N with Y on 8.33% of the cation sites, as a (0001) film at +2% biaxial strain", "wanted": "its permittivity, stiffness and piezoelectric constants", "series": ["Wurtzites with 4 Y on cation sites, in a cell of 48 formula units, as a film at +2% strain: the host changes", "Al0.75Sc0.25N with 4 X on cation sites, in a cell of 48 formula units, as a film at +2% strain: the element X changes", "Al0.75Sc0.25N with 4 Y on cation sites, in a cell of 48 formula units, as a film: the strain changes", "Al0.75Sc0.25N with n Y on cation sites, in a cell of 48 formula units, as a film at +2% strain: the number n changes"], "method": "Plane-wave PAW DFT in our DFT code, at 0 K, in a neutral periodic cell of 48 formula units, Al32Sc12Y4N48, with a smooth cutoff centred at 570 eV (510 in HSE06). Structures were searched with the learned potential PET-MAD, and relaxed on the forces of r²SCAN+rVV10. The cations are in one fixed quasi-random arrangement. The film is a bulk cell with no surfaces, whose plane is held at this strain from the same composition's stress-free wurtzite phase (positive is tensile). Its height is free. Values in r²SCAN, PBEsol and LDA are each relaxed again in that functional, on its own lattice. Gaps are between the last filled and the first empty level on four k-points that include Γ, after a search for lower electronic states, and HSE06's are on the r²SCAN+rVV10 structures. Optical permittivities and Born charges are by perturbation theory, on k-points that our DFT code refines. The ions' harmonic response, the stiffness and the Berry phases are by finite differences on the k-point (¼, ¼, ¼).", "definitions": "Permittivities are relative and at fixed strain, stiffnesses are at fixed field, and piezoelectric constants are the proper ones. All are those of one domain, with no part from moving walls, hopping defects or a change of phase. Axis 3 is c, from a cation to the anion that it bonds along c, and the tensors are averaged about it. d33f = e33/C33 and e31f = e31 − e33·C13/C33 are a clamped film's, kt² = e33²/(e33² + ε₀·ε33·C33), and the sound speed is the longitudinal one at open circuit. Stiffnesses are the slopes of the stress in the strained state, and C13 is that of σ3. The effective polar frequency is that at which one vibration with all the Born charges' strength would give the ions' part of the permittivity. The shifts are means along axis 3, for a field or a strain along it, and linearity is tested only there. Coordinations are Hoppe's effective ones.", "known_errors": ["Mean errors of r²SCAN+rVV10 against measurements at room temperature, with marks that were set beforehand: undoped wurtzites' stiffness, 5% on 15 values (mark 10%); undoped wurtzites' piezoelectric constants, 17% on 6 values (mark 20%); undoped wurtzites' static permittivity, 8% on 5 values (mark 15%); AlScN's stiffness, 5% on 14 values (mark 10%) and 8% on 6 changes with doping (mark 50%); AlScN's piezoelectric constants e, 10% on 11 values (mark 20%) and 22% on 2 changes with doping (mark 50%); AlScN's piezoelectric constants d, 13% on 7 values (mark 30%); d33 in wurtzite alloys other than AlScN, 57% on 4 values (mark 30%), which misses; their gain in d33, 37% on 6 changes with doping (mark 50%); AlN alloys' coupling, 36% on 7 values (mark 30%) and 65% on 2 changes with doping (mark 50%), which misses; AlN alloys' sound speed, 6% on 5 values (mark 7%) and 20% on 3 changes with doping (mark 50%); AlN alloys' static permittivity, 19% on 8 values (mark 20%); wurtzites' optical permittivity, 12% on 11 values (mark 10%) and 37% on 5 changes with doping (mark 50%), which misses.", "For AlN and its alloys alone, the sizes were off by these amounts: static permittivity −35 to +15% (9 values); constants e −13 to +24% (14 values); constants d −22 to +28% (9 values); coupling −4 to +94% (7 values); stiffness −16 to +14% (19 values); optical permittivity −6 to −3% (3 values).", "Most alloys' measured values are films' or resonators', and laboratories differ by up to about half, so that error may not all be the method's. Strained films, GaN's piezoelectric constants and hosts other than AlN, GaN and ZnO weren't checked against measurements.", "Against denser k-meshes, in three alloys, the semilocal permittivities, stiffnesses and e33 moved by 0.2% at most, and the shears' e by under 2%.", "In 8 polar cells VASP, along our DFT code's patterns of shifts, differed on average by 12.6% in the ions' part of ε33, 1.2% in e33 and 0.3% in C33.", "In 12 nitride alloys, the standard deviation between two or three quasi-random arrangements was 0 to 8% in e33, 1 to 12% in d33f and 0 to 5% in ε33."], "phases": {"wurtzite": {"static_permittivity_33": {"r²SCAN+rVV10": 14.84, "r²SCAN": 14.86, "PBEsol": 16.17, "LDA": 15.91}, "static_permittivity_11": {"r²SCAN+rVV10": 10.03, "r²SCAN": 10.08, "PBEsol": 10.57, "LDA": 10.36}, "optical_permittivity_33": {"r²SCAN+rVV10": 5.29, "r²SCAN": 5.27, "PBEsol": 5.84, "LDA": 5.77}, "optical_permittivity_11": {"r²SCAN+rVV10": 5.07, "r²SCAN": 5.05, "PBEsol": 5.53, "LDA": 5.48}, "e33_C_per_m2": {"r²SCAN+rVV10": 2.92, "r²SCAN": 2.84, "PBEsol": 3.17, "LDA": 3.3}, "e31_C_per_m2": {"r²SCAN+rVV10": -0.69, "r²SCAN": -0.66, "PBEsol": -0.75, "LDA": -0.8}, "e15_C_per_m2": {"r²SCAN+rVV10": -0.17, "r²SCAN": -0.16, "PBEsol": -0.18, "LDA": -0.19}, "d33f_pm_per_V": {"r²SCAN+rVV10": 15.49, "r²SCAN": 14.97, "PBEsol": 19.5, "LDA": 19.62}, "e31f_C_per_m2": {"r²SCAN+rVV10": -2.63, "r²SCAN": -2.49, "PBEsol": -3.19, "LDA": -3.41}, "thickness_coupling_kt2_percent": {"r²SCAN+rVV10": 25.6, "r²SCAN": 24.4, "PBEsol": 30.2, "LDA": 31.5}, "C33_GPa": {"r²SCAN+rVV10": 188, "r²SCAN": 190, "PBEsol": 163, "LDA": 168}, "C11_GPa": {"r²SCAN+rVV10": 276, "r²SCAN": 274, "PBEsol": 264, "LDA": 277}, "C12_GPa": {"r²SCAN+rVV10": 134, "r²SCAN": 129, "PBEsol": 133, "LDA": 143}, "C13_GPa": {"r²SCAN+rVV10": 125, "r²SCAN": 122, "PBEsol": 125, "LDA": 133}, "C44_GPa": {"r²SCAN+rVV10": 109, "r²SCAN": 109, "PBEsol": 104, "LDA": 109}, "sound_speed_along_c_km_per_s": {"r²SCAN+rVV10": 8.47, "r²SCAN": 8.46, "PBEsol": 8.12, "LDA": 8.23}, "gap_eV": {"r²SCAN+rVV10": 3.31, "r²SCAN": 3.36, "PBEsol": 2.79, "LDA": 2.73, "HSE06": 4.14}, "lattice_constants_A": {"r²SCAN+rVV10": [3.349, 4.911], "r²SCAN": [3.353, 4.929], "PBEsol": [3.356, 4.878], "LDA": [3.331, 4.824]}, "what_explains_them_in_r²SCAN+rVV10": {"c_over_a": 1.466, "mean_u": 0.4067, "least_and_most_buckling_of_a_column_A": [0.2, 0.57], "volume_per_cation_site_A3": 23.86, "density_g_per_cm3": 3.525, "by_element": {"Al": {"coordination": 3.9, "bond_A": 1.924, "bader_charge_e": 2.49, "born_charge_11_33_e": [2.64, 2.78], "shift_against_N_pm_per_MV_per_cm": 0.33, "shift_against_N_pm_per_percent_of_strain": 1.34}, "Y": {"coordination": 4.2, "bond_A": 2.229, "bader_charge_e": 1.98, "born_charge_11_33_e": [3.17, 3.42], "shift_against_N_pm_per_MV_per_cm": 0.47, "shift_against_N_pm_per_percent_of_strain": 1.86}, "Sc": {"coordination": 4.1, "bond_A": 2.107, "bader_charge_e": 1.89, "born_charge_11_33_e": [2.98, 3.37], "shift_against_N_pm_per_MV_per_cm": 0.59, "shift_against_N_pm_per_percent_of_strain": 2.27}, "N": {"coordination": 3.7, "bond_A": 1.967, "bader_charge_e": -2.3, "born_charge_11_33_e": [-2.77, -2.98]}}, "mean_stress_in_the_plane_GPa": 5.4, "effective_polar_frequency_11_33_per_cm": [571, 442], "ions'_part_of_the_permittivity_33": {"linear": 9.54, "between fields of ±1 MV/cm": 9.53}, "with_the_ions_clamped": {"e33_C_per_m2": -0.36, "C33_GPa": 342}, "ions'_part_of_e33_C_per_m2": {"linear": 3.27, "between strains of ±0.5%": 3.28}}}}, "changes": {"from": "Al0.75Sc0.25N with Y on 8.33% of the cation sites, as a (0001) film at 0% biaxial strain", "the wurtzite phase's static permittivity along c": {"r²SCAN+rVV10": 1.55, "r²SCAN": 1.54, "PBEsol": 1.93, "LDA": 1.91, "methods_agree_on_the_sign": "yes"}, "the wurtzite phase's e33, in C/m²": {"r²SCAN+rVV10": 0.54, "r²SCAN": 0.53, "PBEsol": 0.64, "LDA": 0.65, "methods_agree_on_the_sign": "yes"}, "the wurtzite phase's d33 with its plane clamped, in pm/V": {"r²SCAN+rVV10": 4.89, "r²SCAN": 4.72, "PBEsol": 6.89, "LDA": 6.87, "methods_agree_on_the_sign": "yes"}, "the wurtzite phase's thickness coupling kt², in %": {"r²SCAN+rVV10": 8.0, "r²SCAN": 7.7, "PBEsol": 10.0, "LDA": 10.1, "methods_agree_on_the_sign": "yes"}, "the wurtzite phase's C33, in GPa": {"r²SCAN+rVV10": -36, "r²SCAN": -35, "PBEsol": -38, "LDA": -40, "methods_agree_on_the_sign": "yes"}}, "r²SCAN+rVV10_structure_of_the_wurtzite_phase": {"cell_A": [[10.048, 0.0, 0.0], [0.0, 11.603, 0.0], [0.0, 0.0, 9.822]], "fractional_positions": {"Al": "0.0000 0.0026 0.0042; 0.1618 0.2472 0.0115; 0.9997 0.1585 0.2533; 0.1633 0.4032 0.2561; 0.9937 0.9980 0.5030; 0.1539 0.2442 0.4991; 0.9962 0.1519 0.7541; 0.0025 0.4900 0.0138; 0.1592 0.9233 0.2574; 0.9973 0.5046 0.5024; 0.1569 0.7558 0.5154; 0.9886 0.6717 0.7552; 0.1589 0.9210 0.7493; 0.3342 0.1724 0.2656; 0.5052 0.4074 0.2657; 0.5116 0.2445 0.5033; 0.3308 0.4939 0.0204; 0.5011 0.7598 0.0010; 0.5085 0.9254 0.2577; 0.5088 0.7583 0.5051; 0.5008 0.9165 0.7491; 0.8415 0.2399 0.0087; 0.6669 0.1605 0.2567; 0.6727 0.9974 0.5082; 0.8351 0.2337 0.5003; 0.6756 0.1564 0.7500; 0.8319 0.7622 0.9994; 0.8308 0.9266 0.2556; 0.6713 0.5072 0.5062; 0.8347 0.7550 0.5092; 0.6712 0.6856 0.7513; 0.8397 0.9172 0.7512", "Y": "0.1686 0.4140 0.7475; 0.0008 0.6739 0.2389; 0.8370 0.4050 0.7357; 0.6638 0.5078 0.9850", "Sc": "0.1641 0.7542 0.9758; 0.3254 0.0021 0.0068; 0.4979 0.2487 0.9941; 0.3323 0.9931 0.4816; 0.3295 0.1583 0.7318; 0.4999 0.4168 0.7274; 0.3360 0.6801 0.2376; 0.3313 0.5029 0.4724; 0.3422 0.6732 0.7379; 0.6715 0.9966 0.9890; 0.8314 0.4047 0.2503; 0.6639 0.6770 0.2485", "N": "0.9991 0.0007 0.1991; 0.1657 0.2413 0.2077; 0.9977 0.1581 0.4440; 0.1483 0.4073 0.4544; 0.9979 0.9955 0.6951; 0.1455 0.2305 0.6886; 0.0018 0.1638 0.9517; 0.1676 0.4147 0.9774; 0.0097 0.4849 0.2062; 0.1764 0.7759 0.1851; 0.9980 0.6706 0.4657; 0.1453 0.9106 0.4495; 0.0006 0.5217 0.6933; 0.1510 0.7575 0.7170; 0.9807 0.6559 0.9593; 0.1532 0.9293 0.9403; 0.3330 0.0068 0.2319; 0.5020 0.2464 0.2145; 0.3337 0.1803 0.4622; 0.5189 0.4094 0.4637; 0.3311 0.9813 0.6974; 0.5187 0.2365 0.6977; 0.3173 0.1721 0.9476; 0.4749 0.4169 0.9420; 0.3347 0.4847 0.2247; 0.5010 0.7735 0.1937; 0.3317 0.6914 0.4626; 0.5203 0.9146 0.4493; 0.3390 0.5087 0.6779; 0.5167 0.7623 0.6954; 0.3479 0.6574 0.9681; 0.4916 0.9131 0.9412; 0.6666 0.0041 0.2034; 0.8335 0.2285 0.2032; 0.6693 0.1591 0.4504; 0.8323 0.4123 0.4737; 0.6692 0.9945 0.7069; 0.8370 0.2165 0.6891; 0.6825 0.1713 0.9426; 0.8521 0.4002 0.9708; 0.6542 0.4969 0.2129; 0.8235 0.7751 0.1908; 0.6710 0.6705 0.4605; 0.8326 0.9178 0.4515; 0.6643 0.5242 0.7096; 0.8347 0.7582 0.7020; 0.6672 0.6979 0.9478; 0.8519 0.9165 0.9426"}}, "run_times": ["one phase's search with PET-MAD, and its r²SCAN+rVV10 relaxations in our DFT code, 2 runs (96 atoms): 111 to 178 s each on 8 vCPUs (AMD EPYC).", "one phase's r²SCAN+rVV10 relaxations in our DFT code as a clamped film, with starts and steps from PET-MAD (96 atoms): 138 s on 8 vCPUs (AMD EPYC).", "r²SCAN+rVV10 relaxations and responses to fields and strains, for 1 phase, in our DFT code (96 atoms): 1,304 s on 16 vCPUs (AMD EPYC).", "the phases relaxed again in r²SCAN, in our DFT code, with steps from PET-MAD (96 atoms): 105 s on 8 vCPUs (AMD EPYC).", "r²SCAN relaxations and responses to fields and strains, for 1 phase, in our DFT code (96 atoms): 1,195 s on 16 vCPUs (Intel Xeon).", "the phases relaxed again in PBEsol, in our DFT code, with steps from PET-MAD (96 atoms): 72 s on 8 vCPUs (AMD EPYC 9755).", "PBEsol relaxations and responses to fields and strains, for 1 phase, in our DFT code (96 atoms): 1,058 s on 16 vCPUs (Intel Xeon).", "the phases relaxed again in LDA, in our DFT code, with steps from PET-MAD (96 atoms): 98 s on 8 vCPUs (AMD EPYC).", "LDA relaxations and responses to fields and strains, for 1 phase, in our DFT code (96 atoms): 619 s on 16 vCPUs (AMD EPYC).", "HSE06 single points in our DFT code, with a search for lower electronic states (96 atoms): 205 s on 16 vCPUs (Intel Xeon 6975P-C)."]}